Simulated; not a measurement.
{"formula": "YbZn", "space_group": "Pm-3m", "property": "surface energy and work function", "of": {"face": "(1 0 0)", "terminations": ["Yb, with Zn at 1.77 Å beneath it as cut", "Zn, with Yb at 1.77 Å beneath it as cut"]}, "method": {"name": "r²SCAN on a slab", "program": "dft", "known_error": "In our r²SCAN tests, work functions were 0.2 eV too low on average and up to 0.7 (37 faces of 16 crystals), and five elements' mean surface energies within 21% of measurement; compounds' are untested."}, "notes": ["The surface stress is rough: in our test on one face of a metal, it went from 0.8 to 1.9 N/m with the mesh and the thickness.", "The cut breaks 31.8 Yb–Zn (3.07 Å) and 8.0 Yb–Yb (3.54 Å) bonds per nm², for the two new faces together.", "The slab's two sides differ, so its energy and stress are their means, and any pair of numbers is in the order of the terminations.", "The slab is bare and stoichiometric. A learned potential (PET-OMat) chose its cut and starting positions, from which r²SCAN relaxed it, with its middle held. A reconstruction may have been missed, and no other thickness was tried.", "The values leave out spin–orbit coupling.", "The remaining notes are on the crystal's structure and ground state.", "r²SCAN binds trivalent Yb too weakly, by about 0.6 eV for each Yb atom beyond its usual error, and divalent YbCl₂ by 0.4, in our tests against measurement. It also puts Yb's filled 4f levels too high, which narrows the gap of a compound of divalent Yb or closes it."], "caution": "The crystal's structure or ground state is in some doubt; see the notes after the results.", "values": {"mean_surface_energy_J_per_m2": 1.18, "work_function_eV": [3.11, 4.0], "mean_tensile_surface_stress_averaged_over_directions_N_per_m": 0.6, "outer_atoms_move_out_from_slab_middle_A": [{"Yb": -0.05}, {"Zn": -0.04}]}, "structure": {"cell": {"a": 3.545}, "sites": [["Yb", "1a", 0, 0, 0], ["Zn", "1b", 0.5, 0.5, 0.5]], "relaxed_in": "r²SCAN", "starting_structure": "a measured one from the Crystallography Open Database", "slab": {"atoms": 8, "thickness_A": 14.2, "surface_cell": {"a": 3.54, "b": 3.54, "gamma": 90.0}}}, "ground_state": {"method": "r²SCAN", "program": "dft", "energy_above_hull_meV_per_atom": 0, "magnetic_order": "none"}, "notes_on_the_results": {"notes": ["The remaining notes are on the crystal's structure and ground state.", "Its volume ends 7% smaller than in the measured structure from which it began, which is beyond the usual error.", "Learned potentials relaxed some other structures of this formula and put them higher, and DFT didn't calculate them, so one may still be lower.", "Spin–orbit coupling takes the ground state's density of states at the Fermi level from 0.87 to 1.59 per eV per atom. So large a change may come from a sharp peak, and is then unreliable."]}, "run_times": {"this_property": ["The learned potential PET-OMat, first guess at the structure, which DFT may not use (2 atoms): 7 s on 4 vCPUs (AMD EPYC).", "The learned potential PET-OMat, screening and relaxations of candidate slabs, 3 runs (at most 112 atoms): from 17 s (1 face) to 38 s (7 faces) on 16 vCPUs (AMD EPYC), summing to 78 s.", "r²SCAN relaxation in a fixed cell, 3 runs (cell with vacuum): from 17 s (12 atoms, 88 k-points, 4 steps) to 73 s (32 atoms, 40 k-points, 5 steps) on 16 vCPUs (AMD EPYC), summing to 1.8 min.", "r²SCAN relaxation in a fixed cell (8 atoms, 121 k-points, cell with vacuum, 4 steps): 34 s on 4 vCPUs (AMD EPYC).", "r²SCAN single point, 3 runs (cell with vacuum): from 18 s (12 atoms, 176 k-points) to 70 s (32 atoms, 77 k-points) on 16 vCPUs (AMD EPYC), summing to 1.8 min.", "r²SCAN single point, 5 runs: from 11 s (2 atoms, 4,864 k-points) to 60 s (4 atoms, 2,464 k-points) on 4 vCPUs (AMD EPYC), summing to 2.6 min.", "Together these used 91 vCPU-minutes.", "These runs were for 4 cuts of its faces together."]}}